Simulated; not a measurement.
{"formula": "Cu3NbTe2S2", "space_group": "Cmm2", "property": "infrared spectrum", "method": {"name": "r²SCAN, from the harmonic vibrations at Γ and the Born charges", "program": "dft", "known_error": "In our tests of r²SCAN on 200 measured infrared and Raman lines of 41 crystals, half of the frequencies were within 1.6% and nine in ten within 7%, soft ones worst, but no intensity was compared with a measurement."}, "notes": ["By symmetry, the optical modes are 3A2, seen in Raman spectra alone; and 6A1 + 6B1 + 6B2, seen in both Raman and infrared spectra.", "Only a few kinds of bond are examined in naming a mode's motion, so it may also stretch others.", "The lines are at their harmonic, transverse frequencies. Stability away from Γ wasn't calculated. Intensities are areas, averaged over directions and for a mole of the formula as it's written. A relative one has the largest as 100, and is null where symmetry forbids the line. Brackets give the direction of the field that is absorbed. Only the main shares of the kinetic energy are given.", "The values leave out spin–orbit coupling.", "The remaining notes are on the crystal's structure and ground state.", "r²SCAN puts Cu's and Ag's filled d levels too high, so such a compound's gap is typically 0.6 to 1.1 eV too narrow, and can close."], "structure": {"cell": {"a": 7.96, "b": 8.292, "c": 5.693}, "sites": [["Cu", "2a", 0, 0, 0], ["Cu", "4c", 0.25, 0.25, 0.467], ["Nb", "2a", 0, 0, 0.4872], ["Te", "4d", 0.2726, 0, 0.7507], ["S", "4e", 0, 0.2266, 0.2506]], "relaxed_in": "r²SCAN", "starting_structure": "a calculated one, made by putting other elements into a structure from the Materials Project or the Crystallography Open Database and relaxing it with the learned potential PET-OMat"}, "values": {"infrared_active_lines": 18, "strongest_line_cm-1": 418, "its_intensity_km_per_mol": 180, "total_intensity_km_per_mol": 374, "highest_polar_longitudinal_frequency_cm-1": 426, "lines": [{"frequency_cm-1": 71, "symmetry": "B1 (∥ a)", "relative_intensity": 0, "raman_active": true, "kinetic_energy": "Te 53%, Cu 43%"}, {"frequency_cm-1": 77, "symmetry": "A2", "relative_intensity": null, "raman_active": true, "kinetic_energy": "Cu 50%, Te 46%"}, {"frequency_cm-1": 81, "symmetry": "B2 (∥ b)", "relative_intensity": 0, "raman_active": true, "kinetic_energy": "Cu 78%"}, {"frequency_cm-1": 126, "symmetry": "B2 (∥ b)", "relative_intensity": 0, "raman_active": true, "kinetic_energy": "Cu 52%, Nb 32%"}, {"frequency_cm-1": 128, "symmetry": "B1 (∥ a)", "relative_intensity": 0, "raman_active": true, "kinetic_energy": "Cu 55%, Te 30%"}, {"frequency_cm-1": 132, "symmetry": "A1 (∥ c)", "relative_intensity": 0, "raman_active": true, "kinetic_energy": "Te 38%, Cu 34%, Nb 25%"}, {"frequency_cm-1": 134, "symmetry": "A1 (∥ c)", "relative_intensity": 0, "raman_active": true, "kinetic_energy": "Cu 54%, Te 46%"}, {"frequency_cm-1": 136, "symmetry": "B1 (∥ a)", "relative_intensity": 1, "raman_active": true, "kinetic_energy": "Cu 75%, Te 20%"}, {"frequency_cm-1": 137, "symmetry": "A2", "relative_intensity": null, "raman_active": true, "kinetic_energy": "Te 53%, Cu 47%"}, {"frequency_cm-1": 141, "symmetry": "B2 (∥ b)", "relative_intensity": 0, "raman_active": true, "kinetic_energy": "Cu 58%, Te 36%"}, {"frequency_cm-1": 162, "symmetry": "A1 (∥ c)", "relative_intensity": 1, "raman_active": true, "kinetic_energy": "Cu 62%, Te 35%"}, {"frequency_cm-1": 164, "symmetry": "B1 (∥ a)", "relative_intensity": 0, "raman_active": true, "kinetic_energy": "Cu 68%, Te 28%"}, {"frequency_cm-1": 164, "symmetry": "B2 (∥ b)", "relative_intensity": 4, "raman_active": true, "kinetic_energy": "Cu 66%, Nb 19%"}, {"frequency_cm-1": 229, "symmetry": "B2 (∥ b)", "relative_intensity": 0, "raman_active": true, "kinetic_energy": "S 86%", "motion": "stretches Cu–S"}, {"frequency_cm-1": 236, "symmetry": "A1 (∥ c)", "relative_intensity": 0, "raman_active": true, "kinetic_energy": "S 31%, Te 31%, Nb 25%"}, {"frequency_cm-1": 237, "symmetry": "B1 (∥ a)", "relative_intensity": 0, "raman_active": true, "kinetic_energy": "S 68%, Cu 23%", "motion": "stretches Cu–S"}, {"frequency_cm-1": 243, "symmetry": "A2", "relative_intensity": null, "raman_active": true, "kinetic_energy": "S 96%", "motion": "stretches Cu–S"}, {"frequency_cm-1": 258, "symmetry": "A1 (∥ c)", "relative_intensity": 5, "raman_active": true, "kinetic_energy": "S 73%, Nb 15%", "motion": "stretches Cu–S"}, {"frequency_cm-1": 285, "symmetry": "B1 (∥ a)", "relative_intensity": 23, "raman_active": true, "kinetic_energy": "Nb 63%, Te 22%"}, {"frequency_cm-1": 413, "symmetry": "A1 (∥ c)", "relative_intensity": 68, "raman_active": true, "kinetic_energy": "S 79%, Nb 20%", "motion": "stretches Nb–S"}, {"frequency_cm-1": 418, "symmetry": "B2 (∥ b)", "relative_intensity": 100, "raman_active": true, "kinetic_energy": "S 68%, Nb 30%", "motion": "stretches Nb–S"}]}, "ground_state": {"method": "r²SCAN", "program": "dft", "energy_above_hull_meV_per_atom": 15, "magnetic_order": "none"}, "notes_on_the_results": {"notes": ["The Born charges, as means over directions and each element's atoms, are 0.27 for Cu, 1.63 for Nb, −0.38 for Te and −0.83 for S. A line's dipole needn't follow from the mean Born charges, since their principal values run from −1.35 to 0.14 for Te and from −1.99 to −0.18 for S."]}, "run_times": {"this_property": ["r²SCAN DFPT Γ-point phonons, permittivity and Born charges with their ground state (8 atoms, 96 k-points, further k-points of its own for the field's response): 88 s on 16 vCPUs (Intel Xeon)."]}}